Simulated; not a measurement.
{"formula": "Na2PdNpO6", "space_group": "R-3", "property": "effective masses", "method": {"name": "r²SCAN without spin–orbit coupling or phonons, as the bare bands' conductivity masses, averaged over each edge's carriers at 300 K", "program": "The DFT code and BoltzTraP2 26.3.1"}, "notes": ["A carrier's mass is the harmonic mean over directions.", "The distance to the next band is the least at one k-point, among the states within 0.1 eV of the edge.", "The masses are averaged over magnetic domains.", "The moments are held in their order, which a real crystal may have lost at 300 K. Another order, even of nearly the same energy, can halve or double a heavy mass.", "Values are capped at 50 mₑ. A heavier mass is only rough, and the interpolation's noise can make it far too light.", "In reality an actinide's 5f bands are much changed by spin–orbit coupling and by correlation, which are left out, so the figures for any edge that is made of them are only a rough guide.", "The remaining notes are on the crystal's structure and ground state.", "A partly filled 5f shell has several states in r²SCAN, and a calculation can end in one that is up to 0.1 eV per atom above the lowest, with another gap and another ranking of the magnetic orders.", "The ground state's moments on neptunium are the spins alone, without the orbital moments that spin–orbit coupling brings. The real moments on neptunium, and their order, may be quite different, or they may vanish.", "r²SCAN puts the filled 5f levels of neptunium too high and the empty ones too low, so the real gap may be much wider than r²SCAN's, as it was by 1.5 to 2 eV in our tests of three dioxides.", "r²SCAN can choose the wrong magnetic order, or give one to a crystal that really has none."], "caution": "Some of these results are doubtful; see the notes after them.", "structure": {"cell": {"a": 5.57, "c": 13.642}, "sites": [["Na", "6c", 0, 0, 0.25], ["Pd", "3a", 0, 0, 0], ["Np", "3b", 0, 0, 0.5], ["O", "18f", 0.0042, 0.4247, 0.7486]], "relaxed_in": "r²SCAN", "starting_structure": "a calculated one from the Alexandria database"}, "values": {"electron_mass_mₑ": 5.2, "electron_masses_by_direction_mₑ": {"in the ab plane": 7.3, "along c": 3.3}, "electron_density_of_states_mass_mₑ": 11, "effective_density_of_conduction_states_at_300_K_per_cm3": 8.5e+20, "distance_to_the_next_conduction_band_of_its_spin_eV": 0.08, "hole_mass_mₑ": "over 50", "hole_masses_by_direction_mₑ": {"in the ab plane": "over 50", "along c": "over 50"}, "hole_density_of_states_mass_mₑ": 43, "effective_density_of_valence_states_at_300_K_per_cm3": 7e+21, "distance_to_the_next_valence_band_of_its_spin_eV": 0.13}, "ground_state": {"method": "r²SCAN", "program": "dft", "energy_above_hull_meV_per_atom": 45, "magnetic_order": "antiferromagnetic"}, "notes_on_the_results": {"notes": ["Holes: 2500 mₑ in the ab plane and 1500 along c, with a harmonic mean of 2000. Their density-of-states mass, with all bands and valleys, is 42.8 mₑ. At the edge's own wavevector, the next band of its spin lies 0.13 eV lower. Among the states within 0.1 eV of the edge, that vertical distance is no smaller.", "The gap of these bands, 1.31 eV, is well under HSE06's, 2.63, so their edges may be other states than the real ones, or have other shapes.", "The magnetic cell is twice as large as the crystal's primitive cell. That folds the bands, so the next band can be the same one, brought from another wavevector."], "on_the_method": {"known_error": "We have no test on magnets or on bands as narrow as its electrons' and holes', whose masses depend strongly on the functional, and whose real carriers often hop as small polarons."}}, "run_times": {"this_property": ["r²SCAN single point with band energies, 5 runs (20 atoms, 200 k-points, spin-polarised): from 77 s (bands at 34 k-points) to 4.1 min (bands at 122 k-points) on 16 vCPUs, summing to 14 min.", "BoltzTraP2, band interpolation and Boltzmann transport (20 atoms, 18 bands, 425 irreducible k-points): 13 s on 4 vCPUs (AMD EPYC).", "Together these used 3.8 vCPU-hours."]}}